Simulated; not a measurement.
{"title": "HBr splitting its H–Br bond, from starts over HfBr₂ and O, on bare amorphous HfO₂ (after 2 HBr)", "sort": "a cation's further halogenation", "process": "chemical etching, by neutral molecules or atoms in a vacuum, with no ions, light or solvent", "equation": "*HfBr₂ + HBr(g) → *HfBr₂–Br + H (on 1 O)", "notation": "A star marks an atom that is bound to the rest of the solid, a dot a dangling bond, and (g) one molecule or atom in the gas. A cation is written with every halogen that touches it, shared ones included, and without its other anions, so that isn't its valence.", "surface": "bare amorphous HfO₂. The surface had already been through *Hf + *O + HBr(g) → *Hf–Br + *O–H. Then came *HfBr + *O + HBr(g) → *HfBr–Br + *O–H. Each earlier step gave the lowest such product that a search found, whatever its barrier. A freer search of one of those steps ended with another bond broken, and the search for this step didn't start from that form, whatever its energy.", "molecules": ["HBr, hydrogen bromide"], "series": [{"series": "A molecule parts over two of the surface's atoms (the etchant: HBr; the proton's relay: none; the earlier steps: 2 × HBr on one cation; the atoms to which its halves are drawn: a cation and O)", "what_changes": "the surface and its site", "here": "bare amorphous HfO₂; Hf and O"}, {"series": "A molecule parts over two of the surface's atoms (the etchant: HBr; the proton's relay: none; the surface: bare amorphous HfO₂; the atoms to which its halves are drawn: Hf and O; the earlier steps' gas: HBr)", "what_changes": "the number of earlier steps on that atom", "here": "2"}, {"series": "A molecule parts over two of the surface's atoms (the etchant: HX; the proton's relay: none; the surface: bare amorphous HfO₂; the earlier steps: 2 × HX on one Hf; the atoms to which its halves are drawn: Hf and O)", "what_changes": "the halogen X", "here": "Br"}], "method": {"slab": "The slab was cut from a glass that the learned potential PET-MAD-S 1.6 quenched from the melt, and that r²SCAN+rVV10 relaxed to zero stress. Its lower part is held, and carries three split water molecules. That potential placed the water, and annealed the slab, and r²SCAN+rVV10 then chose among several forms. For this record DFT relaxed all but the 49 held atoms of the slab's 97 (Hf₂₈H₈O₅₉Br₂), in a periodic cell of 11.05 by 10.82 Å at 92° (1.19 nm²) that is 27.5 Å high.", "dft": "Plane-wave PAW DFT, with a cutoff of 540 eV (around which the plane waves fade out), the Γ point alone, Gaussian smearing of 0.01 eV and a dipole correction. Each gas is one molecule in a box, at the same cutoff. Structures were converged on r²SCAN+rVV10's own forces, to 0.03 eV/Å unless a doubt says otherwise, by our optimiser, in which a learned potential only chooses the next point. Each energy is then a single point with a search for lower electronic states, magnetic ones included. The values in HSE06-D3(BJ), rev-vdW-DF2, RPBE and ωB97M-V are such single points on r²SCAN+rVV10's structures, and not those methods' own minima or saddles. RPBE has no dispersion term, so can put a state that dispersion binds, as it does a large adsorbed molecule, far too high.", "search": "Paths were searched with the potential PET-MAD (PET-MAD-S 1.6, learned from r²SCAN without spin), with D3(BJ) added. From 5 choices of reacting atoms it relaxed 152 poses with the bonds half made, tried to climb from 28 of them to saddles, and drove the bonds from 26 other starts, and found 14 paths, repeats included. The choices were of these sorts: over two atoms that aren't bonded; over two bonded atoms. 5 of the lowest paths were then tried in DFT. The record gives one that runs downhill from the gas if there is one, and otherwise the lowest, preferring those without side reactions. Each saddle has a negative curvature in DFT, and was followed down on both sides. A lower path, or another reaction altogether, may exist. Any barrier between the gas and the path's start wasn't searched for in DFT. Beside those counts, a second search from 40 new starts, with another learned potential, offered DFT two further paths. The path that is given came from it.", "zero_point_terms": "They are harmonic, from the vibrations of 13 atoms at and around the reacting bonds, with all the others held.", "warnings": "The optimiser's points go through the program's interface for dynamics, which can warn of a trajectory's energy whenever the search jumps to an unrelated structure. A real change of electronic state at a given structure shows against its single point, and is then listed as a doubt."}, "known_errors": ["This sort of step hasn't been checked against measurements. Where 17 saddles from the same search were set against experiments, mostly for small molecules on silicon and metals, r²SCAN+rVV10's energy from the gas was off by 0.38 eV on average (70% of their mean size), and too low in 16.", "In a random 44 steps with a whole barrier, a harder search from another seed moved that by a mean 0.04 eV (3%), and lowered no highest saddle by over 0.05 eV, but in two it found only a barrier 0.3 or 0.5 eV (5 or 48%) higher. Of eight with a partial or stray path, it lowered one by 1.05 eV (75% of those barriers' mean). Of 11 with no barrier, it gave a saddle in one. ", "Energies are electronic ones, extrapolated to no smearing, with no zero-point, thermal or entropy terms and no spin–orbit coupling. They hold for this slab and coverage, and the slab's size wasn't varied for this case.", "A surface that earlier steps prepared may not be in its lowest form. "], "doubts": ["This is one patch of 1.2 nm² of one glass, whose sites differ from each other and from other patches'.", "Some of these results are doubtful; see the notes after them."], "reacting_bonds": {"mechanism_searched": "The molecule's Br goes to Hf. Its H is drawn towards O, but may end elsewhere.", "site_and_mechanism": "over two atoms that aren't bonded", "bonds_to_form": ["Hf84–Br98"], "bonds_to_break": ["Br98–H99"], "pairs_that_the_search_drew_together": ["O82–H99"]}, "outcome": "Two saddles were found on the path. The reacting atom loses a halogen on the way, so the path doesn't end in the named product.", "values": [{"quantity": "barrier, on a path to another product", "definition": "The energy of saddle 2 less that of intermediate 1. It's the path's largest rise from a minimum to a later saddle.", "eV": {"r²SCAN+rVV10": 1.52, "HSE06-D3(BJ)": 1.41, "rev-vdW-DF2": 1.36, "RPBE": 1.36, "ωB97M-V": 1.63}, "agreement": "The slab's 4 methods with dispersion span 0.27 eV, or 18% of r²SCAN+rVV10's value.", "zero_point_term_to_add_eV": {"r²SCAN+rVV10": -0.06}}, {"quantity": "saddle's energy from the gas, on a path to another product", "definition": "The energy of saddle 2 less that of the reactants apart. It's negative where the saddle lies below the gas's level. Each method takes its own largest such value, among the sound states that it calculated, so in HSE06-D3(BJ) it's from the reactants apart to saddle 1.", "eV": {"r²SCAN+rVV10": -0.34, "HSE06-D3(BJ)": -0.44, "rev-vdW-DF2": -0.19, "RPBE": 0.26, "ωB97M-V": -0.25}, "agreement": "The slab's 4 methods with dispersion agree on the sign, and span 0.25 eV, or 74% of r²SCAN+rVV10's value. RPBE, without dispersion, has the opposite sign to r²SCAN+rVV10.", "zero_point_term_to_add_eV": {"r²SCAN+rVV10": 0.1}}, {"quantity": "reverse barrier, with further reactions", "definition": "The energy of saddle 2 less that of the path's end. It's the largest such rise on the way back from the path's end. Each method takes its own largest such value, among the sound states that it calculated, so in HSE06-D3(BJ) it's from the path's end to saddle 1. It isn't that of the equation as written, since other bonds have changed too (in the path's end, Hf84–Br94 parted).", "eV": {"r²SCAN+rVV10": 1.47, "HSE06-D3(BJ)": 1.53, "rev-vdW-DF2": 1.33, "RPBE": 1.19, "ωB97M-V": 1.57}, "agreement": "The slab's 4 methods with dispersion span 0.24 eV, or 16% of r²SCAN+rVV10's value.", "zero_point_term_to_add_eV": {"r²SCAN+rVV10": -0.05}}, {"quantity": "adsorption energy", "definition": "The energy of the adsorbed complex less that of the reactants apart. It's negative where the gas binds, before it reacts. Only places near the reacting sites were searched.", "eV": {"HSE06-D3(BJ)": -0.56, "rev-vdW-DF2": -0.44, "RPBE": -0.23, "ωB97M-V": -0.48}, "zero_point_term_to_add_eV": {"r²SCAN+rVV10": 0.05}}, {"quantity": "reaction energy, with further reactions", "definition": "The energy of the path's end less that of the reactants apart. It's negative where the step releases energy. The product is the minimum in which this path ends, and may not be the lowest. It isn't that of the equation as written, since other bonds have changed too (in the path's end, Hf84–Br94 parted).", "eV": {"r²SCAN+rVV10": -1.81, "HSE06-D3(BJ)": -1.97, "rev-vdW-DF2": -1.52, "RPBE": -0.93, "ωB97M-V": -1.82}, "agreement": "The slab's 4 methods with dispersion agree on the sign, and span 0.45 eV, or 25% of r²SCAN+rVV10's value. RPBE, without dispersion, has the same sign as r²SCAN+rVV10.", "zero_point_term_to_add_eV": {"r²SCAN+rVV10": 0.15}}], "notes": ["Where two minima follow each other on the path, the saddle between them wasn't located. They can differ in conformation or in bonding."], "states": {"about": "All of these are r²SCAN+rVV10's, unless a key names another method. An atom's number is its place in the cell, and a bonded neighbour is any atom within about 1.3 times the sum of the covalent radii, which at a saddle can be a mere contact. Energies count from the surface before the step, with any arriving gas far away. An imaginary wavenumber is from DFT's curvature along a direction that the optimiser's model gave, so its size is a lower limit. Stiff vibrations are the harmonic ones above 1300 cm⁻¹, of the atoms around the reacting bonds alone. A slab's gap and edges are those of the whole thin slab at its k-points, surface states and underside included, so they aren't the material's own. Where a molecule has no bound empty level, its LUMO is a state of its box. The dipole is the whole cell's, and is positive where its positive end is on top.", "in_order": [{"state": "the surface before the step", "is": "a minimum", "stiff_vibrations_per_cm": [3738], "bonded_neighbours_Å": {"O82": "Hf64 1.99, Hf74 1.99", "Hf84": "O68 1.96, O81 1.99, O54 2.08, O83 2.30, Br96 2.62, Br94 3.25"}, "bader_charges_e": {"O82": -1.27, "Hf84": 2.6}, "gap_eV": {"r²SCAN+rVV10": 3.72, "HSE06-D3(BJ)": 4.64}, "band_edges_from_the_vacuum_eV": {"r²SCAN+rVV10": {"highest_filled": -6.82, "lowest_empty": -3.1}, "HSE06-D3(BJ)": {"highest_filled": -7.35, "lowest_empty": -2.71}}, "dipole_e_Å": -0.61}, {"state": "the arriving gas", "is": "a molecule of HBr", "lengths_Å": {"Br98–H99": 1.42}, "stiff_vibrations_per_cm": [2637], "bonded_neighbours_Å": {"Br98": "H99 1.42", "H99": "Br98 1.42"}, "bader_charges_e": {"Br98": -0.13, "H99": 0.13}, "homo_lumo_gap_eV": {"r²SCAN+rVV10": 6.8, "HSE06-D3(BJ)": 7.31}}, {"state": "the adsorbed complex", "is": "a minimum off the path, the lowest that was found with the gas whole, which may lie at another site", "lengths_Å": {"Br98–H99": 1.44, "Br98–Hf74": 3.03, "H99–Br94": 2.72}, "stiff_vibrations_per_cm": [2390, 3724], "bonded_neighbours_Å": {"Hf74": "O77 1.98, O82 1.98, O72 2.01, O58 2.04, O66 2.44, Br98 3.03", "Br94": "Hf71 2.68", "Br98": "H99 1.44, Hf74 3.03", "H99": "Br98 1.44"}, "bader_charges_e": {"Hf74": 2.64, "Br94": -0.69, "Br98": -0.18, "H99": 0.22, "sum over the atoms from the gas": 0.04}, "gap_eV": {"r²SCAN+rVV10": 3.67, "HSE06-D3(BJ)": 4.58}, "dipole_e_Å": -0.6, "other_bonds_since_the_reactants": "Hf74–Br98 formed, and Hf84–Br94 parted"}, {"state": "the path's start", "is": "a minimum", "energy_eV": -0.45, "lengths_Å": {"Hf84–Br98": 5.89, "Br98–H99": 1.44, "O82–H99": 2.97}, "other_bonds_since_the_reactants": "Hf74–Br98 formed"}, {"state": "saddle 1", "is": "a saddle", "energy_eV": -0.44, "lengths_Å": {"Hf84–Br98": 6.04, "Br98–H99": 1.43, "O82–H99": 2.6}, "angles_deg": {"H99–Br98–Hf84": 19}, "imaginary_wavenumber_per_cm": 111, "stiff_vibrations_per_cm": [2556, 3741], "bonded_neighbours_Å": {"O82": "Hf64 1.98, Hf74 2.00", "Hf84": "O68 1.95, O81 1.99, O54 2.08, O83 2.29, Br96 2.63", "Br98": "H99 1.43, Hf74 3.06", "H99": "Br98 1.43"}, "bader_charges_e": {"O82": -1.27, "Hf84": 2.6, "Br98": -0.15, "H99": 0.19, "sum over the atoms from the gas": 0.05}, "gap_eV": {"r²SCAN+rVV10": 3.72, "HSE06-D3(BJ)": 4.65}, "dipole_e_Å": -0.44, "other_bonds_since_the_reactants": "Hf74–Br98 formed"}, {"state": "intermediate 1", "is": "a minimum", "energy_eV": -1.86, "lengths_Å": {"Hf84–Br98": 6.87, "Br98–H99": 2.9, "O82–H99": 0.96}, "stiff_vibrations_per_cm": [3762, 3814], "bonded_neighbours_Å": {"O82": "H99 0.96, Hf64 2.12, Hf74 2.16", "Hf84": "O81 1.93, O68 1.98, O54 2.09, O83 2.30, O78 2.37, Br96 2.57", "Br98": "Hf74 2.56", "H99": "O82 0.96"}, "bader_charges_e": {"O82": -1.3, "Hf84": 2.61, "Br98": -0.65, "H99": 0.61, "sum over the atoms from the gas": -0.04}, "gap_eV": {"r²SCAN+rVV10": 3.46, "HSE06-D3(BJ)": 4.36}, "dipole_e_Å": -0.94, "other_bonds_since_the_reactants": "O72–Hf79, Hf74–Br98 and O78–Hf84 formed, and Hf84–Br94 parted"}, {"state": "intermediate 2", "is": "a minimum", "energy_eV": -1.18, "lengths_Å": {"Hf84–Br98": 4.83, "Br98–H99": 2.12, "O82–H99": 1.01}}, {"state": "saddle 2", "is": "a saddle", "energy_eV": -0.34, "lengths_Å": {"Hf84–Br98": 3.62, "Br98–H99": 1.89, "O82–H99": 1.03}, "angles_deg": {"H99–Br98–Hf84": 79}, "imaginary_wavenumber_per_cm": 47, "stiff_vibrations_per_cm": [2536, 3331], "bonded_neighbours_Å": {"O82": "H99 1.03, Hf74 2.07, Hf64 2.11", "Hf84": "O81 2.00, O68 2.03, O54 2.08, O83 2.28, Br96 2.67, Br94 3.10", "Br98": "none", "H99": "O82 1.03"}, "bader_charges_e": {"O82": -1.33, "Hf84": 2.62, "Br98": -0.68, "H99": 0.59, "sum over the atoms from the gas": -0.09}, "gap_eV": {"r²SCAN+rVV10": 2.51, "HSE06-D3(BJ)": 3.33}, "dipole_e_Å": -1.25}, {"state": "the path's end", "is": "a minimum", "energy_eV": -1.81, "lengths_Å": {"Hf84–Br98": 2.61, "Br98–H99": 2.3, "O82–H99": 0.97}, "stiff_vibrations_per_cm": [3533, 3747], "bonded_neighbours_Å": {"O82": "H99 0.97, Hf74 2.14, Hf64 2.21", "Hf84": "O81 1.99, O68 2.01, O54 2.17, O83 2.28, Br98 2.61, Br96 2.69", "Br98": "Hf84 2.61", "H99": "O82 0.97"}, "bader_charges_e": {"O82": -1.32, "Hf84": 2.59, "Br98": -0.65, "H99": 0.6, "sum over the atoms from the gas": -0.05}, "gap_eV": {"r²SCAN+rVV10": 3.55, "HSE06-D3(BJ)": 4.42}, "dipole_e_Å": -0.87, "other_bonds_since_the_reactants": "Hf73–Br94 formed, and Hf84–Br94 parted"}]}, "structures": {"about": "Positions in Å of the reacting groups and the atoms that hold them, with the vacuum along +z. The minima and saddles are r²SCAN+rVV10's. The slab is periodic in its plane, so two bonded atoms may be printed a cell apart.", "the path's start": "O54 0.56 6.77 14.23; Hf64 2.34 10.26 14.79; O68 3.00 8.20 14.25; Hf74 4.62 11.67 16.48; O81 3.19 5.13 15.47; O82 3.01 10.49 16.62; O83 0.97 8.73 15.96; Hf84 2.22 6.88 15.46; Br94 5.30 8.00 16.38; Br96 1.94 6.72 18.07; Br98 4.69 10.55 19.35; H99 4.96 9.37 18.57", "saddle 1": "O54 0.56 6.77 14.23; Hf64 2.34 10.25 14.79; O68 2.99 8.20 14.24; Hf74 4.62 11.68 16.48; O81 3.19 5.13 15.47; O82 3.03 10.47 16.63; O83 0.97 8.72 15.96; Hf84 2.22 6.88 15.46; Br94 5.30 7.98 16.32; Br96 1.96 6.73 18.07; Br98 4.53 10.82 19.42; H99 4.10 9.59 18.82", "saddle 2": "O54 0.62 6.77 14.50; Hf64 2.34 10.25 14.70; O68 2.92 8.23 14.24; Hf74 4.78 11.94 16.31; O81 3.09 5.17 15.63; O82 3.09 10.79 16.60; O83 1.07 8.91 16.04; Hf84 2.29 7.00 15.73; Br94 5.20 7.96 16.18; Br96 0.95 6.36 17.94; Br98 2.78 8.90 18.77; H99 2.93 10.26 17.46", "the path's end": "O54 0.59 6.81 14.23; Hf64 2.33 10.26 14.68; O68 2.98 8.24 14.24; Hf74 4.68 12.11 16.24; O81 3.06 5.18 15.50; O82 3.04 10.81 16.69; O83 1.04 8.90 15.95; Hf84 2.24 6.98 15.63; Br94 7.67 8.44 17.50; Br96 1.00 6.60 17.99; Br98 4.14 7.91 17.14; H99 3.27 10.03 17.24"}, "notes_on_the_results": {"doubts": ["Intermediate 2 lies 0.68 eV above intermediate 1. No path up to it was converged, so a higher saddle may lie there.", "By the path's end, Hf84–Br94 parted too. The search didn't ask for that, and the energies include it.", "One of the potential's lowest adsorbed complexes reacted as DFT relaxed it, by this step or another, so there may be a way with no barrier."]}, "run_times": ["search for the lowest product with the learned potential PET-MAD and D3(BJ), 4 runs (95 to 99 atoms): 274 to 442 s each on 16 vCPUs (AMD EPYC, Intel Xeon).", "r²SCAN+rVV10 relaxation, with the learned potential PET-MAD choosing the steps, 13 runs (93 to 99 atoms): 45 to 307 s each on 16 vCPUs (AMD EPYC, Intel Xeon).", "r²SCAN+rVV10 single point, with a search for lower electronic states, 19 runs (93 to 99 atoms): 79 to 835 s each on 16 vCPUs (AMD EPYC, AMD EPYC 9755, Intel Xeon).", "r²SCAN+rVV10 relaxation of a molecule in the DFT code, with the learned potential PET-MAD choosing the steps (2 atoms): 13 s on 8 vCPUs (AMD EPYC).", "r²SCAN+rVV10 single point of a molecule in the DFT code, with a search for lower electronic states (2 atoms): 16 s on 8 vCPUs (AMD EPYC).", "relaxations with the learned potential PET-MAD and D3(BJ) (97 atoms): 262 s on 8 vCPUs (AMD EPYC).", "search for the step's paths with the learned potential PET-MAD and D3(BJ) (99 atoms): 6,390 s on 16 vCPUs (AMD EPYC).", "starts for a second search with the learned potential PET-MAD and D3(BJ) (99 atoms): 337 s on 8 vCPUs (AMD EPYC).", "searches for saddles and their ends with a learned potential, and not DFT (99 atoms): 93 s on one shared H100.", "single points on a second search's paths with the learned potential PET-MAD and D3(BJ) (99 atoms): 100 s on 4 vCPUs (Intel Xeon).", "r²SCAN+rVV10 search for saddles and their ends in the DFT code, with the learned potential PET-MAD choosing the steps (99 atoms): 1,733 s on 16 vCPUs (Intel Xeon).", "rev-vdW-DF2 single point of a molecule in the DFT code, with a search for lower electronic states (2 atoms): 11 s on 8 vCPUs (AMD EPYC).", "RPBE single point of a molecule in the DFT code, with a search for lower electronic states (2 atoms): 6 s on 8 vCPUs (AMD EPYC).", "HSE06-D3(BJ) single point of a molecule in the DFT code, with a search for lower electronic states (2 atoms): 13 s on 8 vCPUs (AMD EPYC).", "ωB97M-V single point of a molecule in the DFT code, with a search for lower electronic states (2 atoms): 33 s on 8 vCPUs (AMD EPYC).", "rev-vdW-DF2 single point, with a search for lower electronic states (97 atoms): 101 s on 16 vCPUs (Intel Xeon).", "RPBE single point, with a search for lower electronic states (97 atoms): 40 s on 16 vCPUs (AMD EPYC).", "HSE06-D3(BJ) single point, with a search for lower electronic states (97 atoms): 538 s on 16 vCPUs (AMD EPYC).", "ωB97M-V single point, with a search for lower electronic states (97 atoms): 1,274 s on 16 vCPUs (AMD EPYC).", "rev-vdW-DF2 single points on 5 structures in the DFT code, with a search for lower electronic states (99 atoms): 354 s on 16 vCPUs (Intel Xeon).", "RPBE single points on 5 structures in the DFT code, with a search for lower electronic states (99 atoms): 166 s on 16 vCPUs (AMD EPYC).", "HSE06-D3(BJ) single points on 5 structures in the DFT code, with a search for lower electronic states (99 atoms): 2,308 s on 16 vCPUs (AMD EPYC).", "ωB97M-V single points on 5 structures in the DFT code, with a search for lower electronic states (99 atoms): 15,249 s on 16 vCPUs (Intel Xeon).", "r²SCAN+rVV10 force constants by finite differences in the DFT code, 6 runs (97 to 99 atoms): 657 to 4,104 s each on 16 vCPUs (AMD EPYC, Intel Xeon).", "r²SCAN+rVV10 force constants by finite differences in the DFT code (2 atoms): 20 s on 8 vCPUs (AMD EPYC)."]}